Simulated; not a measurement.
{"formula": "Ag3HfF7", "space_group": "Cm", "property": "surface energy and band edges", "of": {"face": "(0 2 1)", "terminations": ["half a plane of F, with F at 0.65 Å and F at 0.77 Å beneath it as cut", "half a plane of F, with F at 0.84 Å and F at 1.07 Å beneath it as cut"]}, "method": {"name": "r²SCAN on a slab", "program": "dft"}, "notes": ["The cut leaves half of one plane on each side, and a face that ends in a whole plane can have very different values.", "The slab's two sides differ, so its energy and stress are their means, and any pair of numbers is in the order of the terminations.", "The slab is bare and stoichiometric. A learned potential (PET-OMat) chose its cut.", "The values leave out spin–orbit coupling.", "The remaining notes are on the crystal's structure and ground state.", "r²SCAN puts Cu's and Ag's filled d levels too high, so such a compound's gap is typically 1 to 2 eV too narrow, and can close."], "caution": "Some of these results are doubtful; see the notes after them.", "values": {"mean_surface_energy_J_per_m2": null, "ionisation_energy_eV": null, "electron_affinity_eV": null}, "structure": {"cell": {"a": 7.723, "b": 7.587, "c": 6.26, "beta": 119.99}, "sites": [["Ag", "2a", 0, 0, 0], ["Ag", "4b", 0.0086, 0.2142, 0.6043], ["Hf", "2a", 0.5547, 0, 0.1056], ["F", "2a", 0.3402, 0, 0.2049], ["F", "2a", 0.6288, 0, 0.8291], ["F", "2a", 0.8664, 0, 0.2779], ["F", "4b", 0.1432, 0.2883, 0.3343], ["F", "4b", 0.364, 0.1878, 0.8619]], "relaxed_in": "r²SCAN", "starting_structure": "a calculated one from the Alexandria database", "slab": {"atoms": 132, "thickness_A": 18.6, "surface_cell": {"a": 7.72, "b": 13.31, "gamma": 83.7}}}, "ground_state": {"method": "r²SCAN", "program": "dft", "energy_above_hull_meV_per_atom": 14, "magnetic_order": "none"}, "notes_on_the_results": {"notes": ["As cut, the slab has an electric field inside, from a polar cut or from charge that passes between its sides, and it wasn't relaxed. Another termination of this face needn't have one. Such a field tilts a slab's levels, and makes its energy depend on its thickness. So its figures are unreliable, and none is given as a value.", "The cut breaks 8.8 Ag–F (2.40 to 2.56 Å) and 2.9 Hf–F (2.03 to 2.07 Å) bonds per nm², besides 2.0 Ag–F (2.84 Å) contacts, for the two new faces together."], "on_the_method": {"known_error": "None applies, since it gives no value."}}, "run_times": {"this_property": ["The learned potential PET-OMat, first guess at the structure, which DFT may not use (11 atoms): 9 s on 4 vCPUs (AMD EPYC).", "The learned potential PET-OMat, screening and relaxations of candidate slabs, 6 runs (at most 128 atoms): from 56 s (1 face) to 8.3 min (14 faces) on 16 vCPUs, summing to 19 min.", "r²SCAN single point, 25 runs: from 17 s (22 atoms, 60 k-points) to 26 min (110 atoms, 54 k-points, cell with vacuum) on 16 vCPUs, summing to 2.1 h.", "r²SCAN single point, 8 runs: from 14 s (11 atoms, 80 k-points) to 58 s (33 atoms, 12 k-points, cell with vacuum) on 4 vCPUs (Intel Xeon), summing to 3.4 min.", "r²SCAN relaxation in a fixed cell, 2 runs (9 k-points, cell with vacuum, 7 steps): 33 s (33 atoms) and 47 s (55 atoms) on 16 vCPUs (Intel Xeon).", "r²SCAN single point with band energies (55 atoms, 12 k-points, bands at 20 k-points, cell with vacuum): 2.2 min on 16 vCPUs (Intel Xeon).", "r²SCAN single point with band energies, 2 runs (11 atoms, bands at 1 k-point): 10 s (45 k-points) and 11 s (60 k-points) on 4 vCPUs (Intel Xeon).", "HSE06 single point with band energies (11 atoms, 60 k-points, bands at 3 k-points): 27 s on 16 vCPUs (Intel Xeon).", "HSE06 single point (33 atoms, 4 k-points, cell with vacuum): 26 s on 16 vCPUs (Intel Xeon).", "Together these used 39 vCPU-hours.", "These runs were for 11 cuts of its faces together."]}}